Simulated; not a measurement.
{"formula": "As3Se4", "space_group": "R-3m", "property": "relaxed structure and formation energy", "method": {"name": "r²SCAN+rVV10", "program": "dft", "known_error": "On layered crystals in our tests, it missed measured formation enthalpies by 0.08 eV per atom and volumes by 1.9% on average. Its competing phases and elements may have used any of our builds. Put on one zero, their energies agreed within 0.13 meV per atom in nine of ten, but about one magnetic run in fifty ended in another state."}, "notes": ["A learned potential took the relaxation's first steps, and DFT finished it. No distortion of lower symmetry was looked for, except any that an order of spins or orbitals brings, so the crystal may be unstable against one.", "The hull is built from a list of measured and predicted phases of these elements, in the same method. Most of those were relaxed by a learned potential and then loosely by DFT, which in a few left the potential's cell as it was.", "The states at the Fermi level are averaged over about 0.1 eV.", "A label such as As1 counts that element's sites, in the structure's order.", "The formation energy is relative to grey As and trigonal Se.", "Our list of phases has no other structure of this formula, so none was compared."], "values": {"formation_energy_eV_per_atom": 0.003, "energy_above_hull_meV_per_atom": 133, "cohesive_energy_eV_per_atom": 2.85, "band_gap_eV": 0.0, "states_at_fermi_level_per_eV_per_atom": 0.44, "unenhanced_sommerfeld_coefficient_mJ_per_K2_per_mol_of_atoms": 1.04, "density_g_per_cm3": 5.65, "volume_Å3_per_atom": 22.72, "magnetic_order": "none", "dimensions_of_bonding": 2, "is_polar": false, "nearest_neighbours_Å": {"As–Se": 2.62}, "neighbours": {"As1": "6 Se at 2.73 Å [AsSe₆ octahedron]", "As2": "6 Se (3 at 2.62 and 3 at 2.87 Å) [AsSe₆ octahedron, angles 86 to 97°]", "Se1": "3 As at 2.62 Å", "Se2": "6 As (3 at 2.73 and 3 at 2.87 Å)"}, "lowest_mixture_of_other_formulas": [{"formula": "As2Se3", "space_group": "P2_1/c", "share_of_atoms": 0.952, "formation_energy_eV_per_atom": -0.137, "structure_is_from": "the Materials Project"}, {"formula": "As", "share_of_atoms": 0.048}], "energy_above_that_mixture_meV_per_atom": 133}, "structure": {"cell": {"a": 3.91, "c": 36.038}, "sites": [["As", "3a", 0, 0, 0], ["As", "6c", 0, 0, 0.4248], ["Se", "6c", 0, 0, 0.1281], ["Se", "6c", 0, 0, 0.2909]], "relaxed_in": "r²SCAN+rVV10", "before_relaxation": {"source": "a guess, made by putting other elements into another crystal's structure, and relaxing or resizing it with learned potentials", "space_group": "R-3m", "cell": {"a": 3.868, "c": 38.444}, "sites": [["As", "3a", 0, 0, 0], ["As", "6c", 0, 0, 0.4209], ["Se", "6c", 0, 0, 0.1229], ["Se", "6c", 0, 0, 0.2926]]}}, "notes_on_the_results": {"notes": ["Through its 6 Se, As1 shares edges with 12 As, and corners with 6 As (As–Se–As 176°). Through its 6 Se, As2 shares edges with 9 As, and corners with 3 As (As–Se–As 176°).", "The strongest bonds, judged by their lengths, form layers, and the shortest contact between those is Se–Se at 3.58 Å.", "No lower state came from starting with parallel or opposed spins."]}, "run_times": {"relaxation_and_ground_state": ["The learned potential PET-MAD, first guess at the structure, which DFT may not use (7 atoms): 13 s on 4 vCPUs (AMD EPYC).", "r²SCAN+rVV10 single point, 7 runs (7 atoms): from 8 s (256 k-points, light settings) to 13 s (100 k-points, spin-polarised) on 4 vCPUs (AMD EPYC), summing to 69 s.", "r²SCAN+rVV10 single point, 3 runs (14 atoms, spin-polarised, light settings): from 8 s (121 k-points) to 14 s (196 k-points) on 16 vCPUs (AMD EPYC), summing to 34 s.", "r²SCAN+rVV10 relaxation, 2 runs (7 atoms): 12 s (256 k-points, 8 steps) and 14 s (675 k-points, 6 steps) on 16 vCPUs (AMD EPYC).", "r²SCAN+rVV10 single point with band energies (7 atoms, 432 k-points, bands at 160 k-points): 9 s on 16 vCPUs (AMD EPYC).", "Together these used 24 vCPU-minutes."]}}